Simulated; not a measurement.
{"formula": "Zn7Mo6O24", "space_group": "P-1", "property": "band gap and magnetic moments under pressure", "method": {"name": "r²SCAN+U (U = 2.7 eV on Mo), from cells of slightly less and more volume with the shape and atoms relaxed, at 0 K", "program": "dft", "known_error": "In our tests of r²SCAN on nine mostly stiff crystals without moments, the gap's dE/d ln V was on average 1.0 eV from the measured one and its dE/dP 7 meV per GPa, though a soft crystal's error per GPa can be many times that, and those tests say nothing of a magnet's slopes."}, "notes": ["The remaining notes are on the crystal's structure and ground state.", "The gap in r²SCAN+U may be too narrow, but a U on Mo or W can also open a gap in a crystal that is really a metal.", "r²SCAN+U can choose the wrong magnetic order, or give one to a crystal that really has none.", "A U can give moments to a compound with one d electron that really has none, as it does the metal SrVO₃, and VO₂, whose ions really pair."], "caution": "Some of these results are doubtful; see the notes after them.", "structure": {"cell": {"a": 6.99, "b": 8.171, "c": 9.907, "alpha": 103.95, "beta": 105.17, "gamma": 100.94}, "sites": [["Zn", "1a", 0, 0, 0], ["Zn", "2i", 0.0424, 0.6966, 0.5091], ["Zn", "2i", 0.2673, 0.7769, 0.2766], ["Zn", "2i", 0.3854, 0.4517, 0.1057], ["Mo", "2i", 0.0971, 0.5935, 0.8418], ["Mo", "2i", 0.227, 0.149, 0.7726], ["Mo", "2i", 0.4088, 0.226, 0.3849], ["O", "2i", 0.0182, 0.2213, 0.6783], ["O", "2i", 0.0599, 0.55, 0.6454], ["O", "2i", 0.1121, 0.8086, 0.9502], ["O", "2i", 0.1477, 0.536, 0.1484], ["O", "2i", 0.1767, 0.9269, 0.6841], ["O", "2i", 0.229, 0.1772, 0.9578], ["O", "2i", 0.2408, 0.2795, 0.4792], ["O", "2i", 0.2862, 0.0113, 0.2588], ["O", "2i", 0.3312, 0.5233, 0.9155], ["O", "2i", 0.3502, 0.7613, 0.4839], ["O", "2i", 0.4459, 0.3688, 0.2825], ["O", "2i", 0.4703, 0.253, 0.7673]], "relaxed_in": "r²SCAN+U (U = 2.7 eV on Mo)", "starting_structure": "a calculated one from the Materials Project"}, "values": {"gap_slope_with_pressure_meV_per_GPa": null, "gap_slope_with_log_volume_eV": null, "least_direct_gap_slope_with_log_volume_eV": null, "log_moment_slope_with_log_volume": null, "hydrostatic_bulk_modulus_GPa": null}, "ground_state": {"method": "r²SCAN+U", "program": "dft", "energy_above_hull_meV_per_atom": 65, "band_gap_eV": 1.33, "magnetic_order": "antiferromagnetic"}, "notes_on_the_results": {"notes": ["Under pressure the structure rearranges, with atoms moving by up to 0.21 Å, so the numbers that follow may be far off, and don't count as results. With 2% less and more volume (steps of 0.02 in ln V), and the shape and atoms relaxed, in the same magnetic order, the pressure changes by +0.51 and −1.04 GPa, which is a bulk modulus of 38.9 GPa. Each 1% of volume changes a by −0.20%, b by 0.45% and c by 0.75%, and the angles too. The r²SCAN+U gap changes by −84 meV when squeezed and by +59 meV when stretched. Those make no single slope. The squeezed side alone gives a dE/d ln V of 4.21 eV and the stretched side 2.95, and neither counts as a result. The least direct gap changes by −98 meV when squeezed and by +68 meV when stretched. Those make no single slope. The squeezed side alone gives a dE/d ln V of 4.92 eV and the stretched side 3.40, and neither counts as a result. The integral of the spin density's size, which is 0.06 μB per atom, changes by −0.31% when squeezed and by +0.44% when stretched, so d ln m/d ln V is 0.19."]}, "run_times": {"this_property": ["r²SCAN+U relaxation in a fixed cell, 11 runs (37 atoms, 84 k-points, spin-polarised): from 5.4 min (7 steps) to 15 min (9 steps) on 16 vCPUs, summing to 98 min.", "r²SCAN+U single point with band energies, 3 runs (37 atoms, 84 k-points, spin-polarised): from 2.6 min (bands at 81 k-points) to 2.6 min (bands at 80 k-points) on 16 vCPUs (AMD EPYC), summing to 7.8 min.", "Together these used 28 vCPU-hours."]}}